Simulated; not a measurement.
{"formula": "CsGa3(SeO3)2F6", "space_group": "P6_3mc", "property": "band gap under pressure", "method": {"name": "r²SCAN, from cells of slightly less and more volume with the shape and atoms relaxed, at 0 K", "program": "dft", "known_error": "In our tests of r²SCAN on nine mostly stiff crystals without moments, the gap's dE/d ln V was on average 1.0 eV from the measured one and its dE/dP 7 meV per GPa, though a soft crystal's error per GPa can be many times that."}, "notes": ["The remaining notes are on the crystal's structure and ground state.", "The gap in r²SCAN is typically 20 to 30% too narrow, by our tests."], "caution": "Some of these results are doubtful; see the notes after them.", "structure": {"cell": {"a": 7.209, "c": 11.925}, "sites": [["Cs", "2b", "1/3", "2/3", 0.0001], ["Ga", "6c", 0.1663, 0.8337, 0.3061], ["Se", "2a", 0, 0, 0.094], ["Se", "2b", "1/3", "2/3", 0.5197], ["O", "6c", 0.1239, 0.8761, 0.1544], ["O", "6c", 0.2094, 0.7906, 0.4602], ["F", "6c", 0.1269, 0.8731, 0.8456], ["F", "6c", 0.4598, 0.5402, 0.2705]], "relaxed_in": "r²SCAN", "starting_structure": "a measured one from the Crystallography Open Database"}, "values": {"gap_slope_with_pressure_meV_per_GPa": -13.9, "gap_slope_with_log_volume_eV": 0.44, "least_direct_gap_slope_with_log_volume_eV": -1.15, "hydrostatic_bulk_modulus_GPa": 31.8}, "ground_state": {"method": "r²SCAN", "program": "dft", "energy_above_hull_meV_per_atom": 0, "band_gap_eV": 5.86, "magnetic_order": "none"}, "notes_on_the_results": {"notes": ["With 2% less and more volume (steps of 0.02 in ln V), and the shape and atoms relaxed, the pressure changes by +0.69 and −0.58 GPa, which is a bulk modulus of 31.8 GPa. Each 1% of volume changes a by 0.12% and c by 0.75%.", "The r²SCAN gap changes by −10 meV when squeezed and by +8 meV when stretched, so dE/d ln V is 0.44 eV and dE/dP is −13.9 meV per GPa.", "The least direct gap changes by +25 meV when squeezed and by −22 meV when stretched, so its dE/d ln V is −1.15 eV and its dE/dP is 36.3 meV per GPa.", "A slope of under 1 eV in the volume is within the method's error, so even its sign is unsure."]}, "run_times": {"this_property": ["r²SCAN relaxation in a fixed cell, 5 runs (36 atoms, 100 k-points): from 19 s (1 step) to 71 s (5 steps) on 16 vCPUs (Intel Xeon), summing to 3.7 min.", "r²SCAN single point with band energies, 3 runs (36 atoms, 32 k-points): from 15 s to 23 s (both of those: bands at 26 k-points) on 16 vCPUs (Intel Xeon), summing to 54 s.", "Together these used 73 vCPU-minutes."]}}